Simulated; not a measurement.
{"formula": "ZrFeAl5", "space_group": "P4/mmm", "property": "magnetic ground state among collinear orders", "method": {"name": "r²SCAN", "program": "dft", "known_error": "On metals of V to Ni other than oxides and halides in our tests, it told rightly whether a magnet has a net moment or is an antiferromagnet in 82 of 96, made strong magnets' net moments 14% too large on average, and gave moments to 13 of 22 that have no magnetic order. Its competing phases and elements may have used any of our builds. Put on one zero, their energies agreed within 0.13 meV per atom in nine of ten, but about one magnetic run in fifty ended in another state."}, "notes": ["The moments are spins alone, and a site's is that within a sphere whose radius is about 0.4 of its atom's shortest bond.", "r²SCAN puts the magnetic metals Cr, Fe and Co too low in energy beside many of their compounds, so one that has been made can seem unstable, most of all where that element is among its competing phases.", "Plain r²SCAN's moments in the antiferromagnetic metals that we tested were about right where the measured ones are large, but 1 to 2 μB too high where those are about 2 μB or less. Plain r²SCAN also gives moments, small or large, to many metals that have no magnetic order."], "structure": {"cell": {"a": 4.101, "c": 6.743}, "sites": [["Zr", "1a", 0, 0, 0], ["Fe", "1b", 0, 0, 0.5], ["Al", "1c", 0.5, 0.5, 0], ["Al", "4i", 0, 0.5, 0.3072]], "relaxed_in": "r²SCAN", "starting_structure": "a calculated one from the Open Quantum Materials Database"}, "values": {"magnetic_order": "antiferromagnetic", "kind_of_order_is_decided_in_this_method": true, "net_moment_μB_per_formula_unit": 0.0, "site_moments_μB": {"Fe": [1.29, -1.29]}}, "ground_state": {"method": "r²SCAN", "program": "dft", "energy_above_hull_meV_per_atom": 21}, "notes_on_the_results": {"notes": ["Spins are opposed in all of the Fe–Fe pairs at 4.10 Å and in none at 5.80 Å. The spins form alternating (111) layers, 2.7 Å apart.", "This is the lowest state found from six collinear starts. With the two compared states relaxed and with the full k-points, this state lies 43 meV per Fe below the state without moments."]}}